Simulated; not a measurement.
{"formula": "Y3MnGa3Ge2", "space_group": "P-62m", "property": "electric field gradients and quadrupole couplings", "method": {"name": "r²SCAN", "program": "dft", "known_error": "In our tests on 74 crystals, none a known magnet or with a U, 83 quadrupole couplings lay typically 10% from the measured ones, but small ones can be far off, and in four salts with nearly degenerate d orbitals Fe's Mössbauer splittings were mostly 1.6 to 3 times too large."}, "notes": ["The gradients are for atoms at rest. Vzz is the tensor's principal value of largest size. A coupling is the size of eQVzz/h, for the isotope's tabulated quadrupole moment Q (Stone, IAEA, INDC(NDS)-0833, 2021).", "The gradients are those of the magnetic state, whose order, uneven filling of the orbitals or slight distortion can give a site a gradient or an asymmetry that the structure's symmetry forbids. Where it makes a site's atoms differ, the largest is given. An NQR line leaves out the hyperfine field of that order, which would split it.", "The remaining notes are on the crystal's structure and ground state.", "r²SCAN can give a metal moments that are too large, or that the real one lacks, and can choose the wrong order."], "caution": "Some of these results are doubtful; see the notes after them.", "values": {"sites": {"Y": {"Vzz_1e21_V_per_m2": -3.27, "asymmetry": 0.79}, "Mn": {"Vzz_1e21_V_per_m2": -1.63, "asymmetry": 0.0, "isotope": "55Mn", "quadrupole_coupling_size_MHz": 13.0, "highest_NQR_line_MHz": 3.9}, "Ga": {"Vzz_1e21_V_per_m2": -7.5, "asymmetry": 0.18, "Vzz_axis": "along c", "isotope": "69Ga", "quadrupole_coupling_size_MHz": 31.0, "highest_NQR_line_MHz": 15.6}, "Ge": {"Vzz_1e21_V_per_m2": -11.4, "asymmetry": 0.0, "isotope": "73Ge", "quadrupole_coupling_size_MHz": 53.9, "highest_NQR_line_MHz": 8.99}}}, "structure": {"cell": {"a": 7.027, "c": 4.158}, "sites": [["Y", "3f", 0.4131, 0, 0], ["Mn", "1a", 0, 0, 0], ["Ga", "3g", 0.7645, 0, 0.5], ["Ge", "2d", "1/3", "2/3", 0.5]], "relaxed_in": "r²SCAN", "starting_structure": "a calculated one from the Alexandria database"}, "ground_state": {"method": "r²SCAN", "program": "dft", "energy_above_hull_meV_per_atom": 61, "magnetic_order": "antiferromagnetic"}, "notes_on_the_results": {"notes": ["By Löwdin's projections, Ga's p orbital along the axis of Vzz holds 0.95 electrons, and the two across it 0.70 each on average. These counts move charge from anions to cations, so they compare only between sites with like neighbours, and to about 0.03 electron. In our tests such counts followed large changes of a gradient, but not always those of about 10%.", "At Y, Mn and Ge, a coarser mesh of k-points may change the gradient by up to a quarter, or by 0.04 × 10²¹ V/m² where it is small."]}, "run_times": {"this_property": ["r²SCAN single point with electric field gradients, 2 runs (18 atoms, spin-polarised): 33 s (294 k-points) and 49 s (648 k-points) on 16 vCPUs (AMD EPYC).", "r²SCAN single point (18 atoms, 294 k-points, spin-polarised): 40 s on 16 vCPUs (AMD EPYC).", "Together these used 33 vCPU-minutes."]}}